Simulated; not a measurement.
{"formula": "Li2UNpN4", "space_group": "I-4m2", "property": "a calculation that gave no result", "of": {"calculation": "the phonons' Boltzmann equation", "settings": {"functional": "r2SCAN", "temperature": 300, "grain": 100}}, "method": {"name": "the phonons' Boltzmann equation, for the crystal as relaxed in r²SCAN", "program": "dft"}, "notes": ["The remaining notes are on the crystal's structure and ground state.", "A partly filled 5f shell has several states in r²SCAN, and a calculation can end in one that is up to 0.1 eV per atom above the lowest, with another gap and another ranking of the magnetic orders. In our tests against measurement, r²SCAN bound U₂N₃ too strongly, by 0.12 to 0.15 eV per atom, though it had UN's formation energy right.", "The ground state's moments on neptunium are the spins alone, without the orbital moments that spin–orbit coupling brings. The real moments on neptunium, and their order, may be quite different, or they may vanish.", "r²SCAN puts the filled 5f levels of neptunium too high and the empty ones too low, so the real gap may be much wider than r²SCAN's.", "The ground state's two gaps alone don't show whether spin–orbit coupling has inverted the bands.", "With spin–orbit coupling a gap in r²SCAN is usually too narrow, unless the bands are inverted, so it needn't be nearer the real one than the gap without.", "r²SCAN can choose the wrong magnetic order, or give one to a crystal that really has none."], "structure": {"cell": {"a": 4.389, "c": 10.948}, "sites": [["Li", "2a", 0, 0, 0], ["Li", "2c", 0, 0.5, 0.25], ["U", "2b", 0, 0, 0.5], ["Np", "2d", 0, 0.5, 0.75], ["N", "4e", 0, 0, 0.2993], ["N", "4f", 0, 0.5, 0.5306]], "relaxed_in": "r²SCAN", "starting_structure": "a calculated one from the Alexandria database"}, "ground_state": {"method": "r²SCAN", "program": "dft", "energy_above_hull_meV_per_atom": 8, "magnetic_order": "antiferromagnetic"}, "notes_on_the_results": {"notes": ["The conductivity isn't settled, since in 18 of the 34 pairs of displaced supercells the electrons settled with other magnetic moments than the crystal's at rest."]}, "run_times": {"this_calculation": ["Drawing of randomly displaced supercells: 2 s on 4 vCPUs (AMD EPYC).", "r²SCAN single point, 56 runs (spin-polarised): from 4.2 min (48 atoms, 9 k-points) to 66 min (80 atoms, 6 k-points) on 16 vCPUs, summing to 17 h.", "r²SCAN single point, 16 runs (80 atoms, spin-polarised): from 15 min to 35 min (both of those: 2×2×2 k-mesh) on 32 vCPUs, summing to 6.3 h.", "r²SCAN single point, with its SCF unconverged, 16 runs (80 atoms, spin-polarised): from 4.3 min to 26 min (both of those: 2×2×2 k-mesh) on 16 vCPUs, summing to 2.4 h.", "Together these used 513 vCPU-hours."]}}